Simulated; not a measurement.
{"formula": "Rh3PtGa", "space_group": "C2/c", "property": "plasma frequency and Fermi velocity", "method": {"name": "r²SCAN", "program": "The DFT code and BoltzTraP2 26.3.1", "known_error": "In our tests on 28 metals, its plasma frequencies missed the measured ones by 13% in the median and were mostly too high, most of all in the magnets Fe and FeSn, at 1.7 and 2.6 times the measured."}, "notes": ["BoltzTraP2 interpolated the bands from 3306 irreducible k-points. The sums over the Fermi surface are at 300 K, without spin–orbit coupling. The plasma frequency is Drude's, unscreened. All electrons are taken to have one mean free path λ, which isn't calculated. Correlations that make electrons heavier are left out."], "structure": {"cell": {"a": 4.645, "b": 13.614, "c": 4.68, "beta": 107.92}, "sites": [["Rh", "4e", 0, 0.0512, 0.25], ["Rh", "4e", 0, 0.2485, 0.25], ["Rh", "4e", 0, 0.4476, 0.25], ["Pt", "4e", 0, 0.8505, 0.25], ["Ga", "4e", 0, 0.6482, 0.25]], "relaxed_in": "r²SCAN", "starting_structure": "a calculated one from the Alexandria database"}, "values": {"plasma_frequency_eV": 2.91, "rms_fermi_velocity_1e5_m_per_s": 2.09, "resistivity_times_mean_free_path_1e-16_ohm_m2": 14.1, "lowest_plasma_frequency_eV": 2.63, "highest_plasma_frequency_eV": 3.26, "resistivity_times_mean_free_path_along_best_axis_1e-16_ohm_m2": 11.3, "resistivity_times_mean_free_path_along_worst_axis_1e-16_ohm_m2": 17.1}, "ground_state": {"method": "r²SCAN", "program": "dft", "energy_above_hull_meV_per_atom": 46, "magnetic_order": "none"}, "notes_on_the_results": {"notes": ["The plasma frequency is 3.26 eV at 8° from the normal to the ab plane, 2.82 along b and 2.63 at 8° from a, with a root mean square of 2.91. On their own k-mesh, these sums have 1.05 states per eV and atom at the Fermi level.", "The resistivity times λ is 11.3 × 10⁻¹⁶ Ω m² at 4° from the normal to the ab plane, 15.2 along b and 17.1 at 4° from a, with a harmonic mean of 14.1."]}, "run_times": {"this_property": ["r²SCAN single point with band energies, 10 runs (10 atoms, 336 k-points): from 14 s (bands at 180 k-points) to 28 s (bands at 1,102 k-points) on 16 vCPUs, summing to 3.7 min.", "BoltzTraP2, band interpolation and Boltzmann transport, 3 runs (10 atoms, 9 bands): from 4 s (180 irreducible k-points) to 8 s (1,194 irreducible k-points) on 4 vCPUs (AMD EPYC), summing to 16 s.", "BoltzTraP2, band interpolation and Boltzmann transport (10 atoms, 9 bands, 3,306 irreducible k-points): 59 s on 32 vCPUs (AMD EPYC).", "Together these used 91 vCPU-minutes."]}}